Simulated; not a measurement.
{"formula": "Ca2CrTaO6", "space_group": "P2_1/c", "property": "magnetocrystalline anisotropy and orbital moments", "method": {"name": "r²SCAN with spin–orbit coupling, in the projected form, by second variation, without the spins' canting", "program": "dft", "known_error": "On insulators with first-row d³ or high-spin d⁵ ions in our tests, it missed the measured anisotropy by up to 0.35 meV per magnetic atom. On eight of those in the DFT code, second variation missed by up to 0.13 meV, which was half of that crystal's measured value, and gave the wrong sign for one with a tiny anisotropy. r²SCAN has no unique form for spins that can tilt. On 60 random magnets with small cells, in the DFT code but with older PAW data and coarser k-meshes, the spin–orbit part in its multicollinear form, which we trust less, differed from the projected form's by a median of 21%, and had the other sign for 6."}, "notes": ["These values belong to the calculated collinear order, which may well not be the real one, and another order would have others.", "Spin–orbit coupling is added to the collinear state by second variation. In r²SCAN the spin moments within atomic spheres are Cr ±2.37 μB. This calculation leaves out the U, so its moments and gap differ from the ground state's. Without spin–orbit coupling, and on a rough k-mesh, the gap is about 2.5 eV.", "With so heavy an element, second variation can be a third off a self-consistent result.", "The anisotropy is for 0 K, and includes the dipolar energy. We haven't tested the orbital moments against measurements.", "The remaining notes are on the crystal's structure and ground state.", "In our tests on oxides, the gap in r²SCAN with a U missed measured ones by 0.5 eV on average, and was about as often too wide as too narrow.", "r²SCAN+U can choose the wrong magnetic order, or give one to a crystal that really has none."], "caution": "Some of these results are doubtful; see the notes after them.", "structure": {"cell": {"a": 5.406, "b": 5.517, "c": 9.393, "beta": 124.93}, "sites": [["Ca", "4e", 0.2383, 0.0454, 0.7486], ["Cr", "2a", 0, 0, 0], ["Ta", "2d", 0.5, 0, 0.5], ["O", "4e", 0.1639, 0.2067, 0.4574], ["O", "4e", 0.2495, 0.7088, 0.455], ["O", "4e", 0.3343, 0.0235, 0.2503]], "relaxed_in": "r²SCAN+U (U = 1 eV on Cr)", "starting_structure": "a calculated one from the Materials Project"}, "values": {"anisotropy_constant_MJ_per_m3": 0.0073, "anisotropy_energy_meV_per_magnetic_atom": 0.0052, "easy_axis": "[1 0 −0.19]", "hard_axis": "[1 0 0.76]", "direction_is_clear_of_the_known_error": false, "orbital_moments_μB": {"spins along [1 0 −0.19]": {"Cr": -0.031}, "spins along b": {"Cr": -0.032}}}, "ground_state": {"method": "r²SCAN+U", "program": "dft", "energy_above_hull_meV_per_atom": 0, "magnetic_order": "antiferromagnetic"}, "notes_on_the_results": {"notes": ["In the calculated order, spins are parallel out to 5.41 Å, and opposed in all of the Cr–Cr pairs at 5.45 Å and in none at 5.52 Å. The real crystal's pattern can be another.", "The easiest direction comes out as [1 0 −0.19]. Spins along b cost 0.0052 meV per magnetic atom more, and along [1 0 0.76], the hardest, 0.0160. The barrier between the first two is K = 0.0073 MJ/m³, to within about 0.0004 from the k-points and their smearing. K is less than semilocal functionals usually miss by in an insulator, so which direction is easier isn't settled.", "In meV per magnetic atom, the energy along b less that along [1 0 −0.19] is made of +0.0052 from spin–orbit coupling in second variation and +0.0001 from the dipolar fields between the atoms (without a sample's shape). Half the change in each element's spin–orbit energy is Ca +0.0001, Cr +0.0027, Ta +0.0026, O −0.0001. That splits what two elements cause together equally between them, and would add up to the first part if second order were exact.", "Orbital moments are means over a site's atoms, projected on orthogonalised (Löwdin) atomic orbitals, in second variation, and positive where parallel to the atom's spin.", "The dipolar part is summed over the spin density of the run without spin–orbit coupling. It leaves out each atom's field on itself, taking an atom to be all the points that lie nearest to it. With touching spheres as the atoms, it would be +0.0000 meV per magnetic atom, in place of +0.0001.", "In its projected form, r²SCAN sees the spin density only along the direction that is being tested, so a tilt of the spins away from that direction has no exchange field. Symmetry lets the spins cant when they lie along some of these directions. The projected form leaves out the energy of that canting, which can exceed the whole anisotropy, and reverse its sign. Second variation in the multicollinear form, which includes canting but can also give an ion a false anisotropy, above all one of spin ½, would make the whole energy along b less that along [1 0 −0.19] +0.0100 meV per magnetic atom, in place of +0.0052.", "The finest k-mesh has 432 points, with a smearing of 0.05 eV. The directions are compared by their free energies at that smearing. The PAW data and the cutoff, of 594 eV, are the defaults of the DFT code.", "The remaining notes are on the crystal's structure and ground state.", "Learned potentials relaxed some other structures of this formula and put them higher, and DFT didn't calculate them, so one may still be lower."]}, "run_times": {"this_property": ["r²SCAN single point (20 atoms, 54 k-points, spin-polarised): 56 s on 4 vCPUs (Intel Xeon).", "NumPy and SciPy, dipolar sum over the spin density: 20 s on 4 vCPUs (Intel Xeon).", "r²SCAN single point with force-theorem magnetic anisotropy, continued from the converged state, 2 runs (20 atoms, 54 k-points, 432-point k-mesh for the non-self-consistent bands, spin-polarised): 10 to 12 min each on 4 vCPUs (Intel Xeon).", "Together these used 94 vCPU-minutes."]}}